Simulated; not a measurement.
{"formula": "Nd3TaO7", "space_group": "Cmcm", "property": "relaxed structure and formation energy", "method": {"name": "r²SCAN", "program": "our DFT code", "known_error": "On compounds of trivalent lanthanides with 4f in the core in our tests, it missed measured volumes by 1.5% and five formation enthalpies by 0.1 eV per atom on average. Its competing phases and elements may have used any of our builds. Put on one zero, their energies agreed within 0.13 meV per atom in nine of ten, but about one magnetic run in fifty ended in another state."}, "notes": ["A learned potential took the relaxation's first steps, and DFT finished it. No distortion of lower symmetry was looked for, except any that an order of spins or orbitals brings, so the crystal may be unstable against one.", "The values with spin–orbit coupling rest on a further run, with no atom moved. All the others leave it out. In our tests on six compounds, our DFT code and VASP differed by 0.01 eV per atom on average in the coupling's effect on the formation energy.", "The hull is built from a list of measured and predicted phases of these elements, in the same method. Most of those were relaxed by a learned potential and then loosely by DFT, which in a few left the potential's cell as it was.", "A label such as Nd1 counts that element's sites, in the structure's order.", "The formation energy is relative to double hcp Nd, bcc Ta and O₂ molecules.", "The relaxed crystal is itself among the listed phases, one from the Materials Project.", "Nd is calculated as trivalent, with its 4f electrons held in the core, so their moment and levels are left out. Its PAW file is pslibrary's, regenerated with an added f projector that was set by agreement with VASP.", "Holding 4f in the core leaves false steps in formation energy from one lanthanide to the next. In our tests against measurement, and relative to La₂O₃, the sesquioxides in plain r²SCAN are bound too weakly by 0.4 eV for each Pr, 0.25 for Nd and 0.1 for Sm, and too strongly by up to 0.1 for Tb to Er and 0.2 for Tm. Gd's and Lu's, with 4f in the valence, are 0.15 and 0.2 too weak on that scale. The steps are smaller in alloys. The energy above the hull mostly cancels these steps. A frozen 4f shell overstates the lanthanides' contraction. In our r²SCAN tests against measured cells, insulators' volumes were typically 2% too large with Pr or Nd and 1 to 2% too small with Dy to Tm, against 0.5% too large with Y, La or Lu.", "The gap in r²SCAN is usually too narrow, but the 4f levels that are left out, above all Pr's and Tb's, can really lie inside a wide gap, and make the real one narrower still.", "With spin–orbit coupling a gap in r²SCAN is usually too narrow, so it needn't be nearer the real one than the gap without.", "Its values with spin–orbit coupling are our DFT code's without it, plus the changes that VASP finds in r²SCAN, since our DFT code can't add it with our PAW files that hold 4f electrons in the core."], "structure": {"cell": {"a": 7.648, "b": 10.871, "c": 7.702}, "sites": [["Nd", "4a", 0, 0, 0], ["Nd", "8g", 0.2326, 0.2683, 0.25], ["Ta", "4b", 0, 0.5, 0], ["O", "4c", 0, 0.1346, 0.25], ["O", "4c", 0, 0.4433, 0.25], ["O", "4c", 0, 0.8704, 0.25], ["O", "16h", 0.1906, 0.3781, 0.5294]], "relaxed_in": "r²SCAN", "before_relaxation": {"source": "a calculated one from the Materials Project", "space_group": "Cmcm", "cell": {"a": 7.64, "b": 10.867, "c": 7.699}, "sites": [["Nd", "4a", 0, 0, 0], ["Nd", "8g", 0.2326, 0.2682, 0.25], ["Ta", "4b", 0, 0.5, 0], ["O", "4c", 0, 0.1345, 0.25], ["O", "4c", 0, 0.4426, 0.25], ["O", "4c", 0, 0.8705, 0.25], ["O", "16h", 0.1913, 0.378, 0.5295]]}}, "values": {"formation_energy_eV_per_atom": -3.582, "energy_above_hull_meV_per_atom": 7, "band_gap_eV": 4.05, "gap_is_direct": false, "least_direct_gap_eV": 4.28, "density_g_per_cm3": 7.53, "volume_Å3_per_atom": 14.55, "magnetic_order_without_4f_moments": "none", "formation_energy_with_spin_orbit_eV_per_atom": -3.568, "band_gap_with_spin_orbit_eV": 3.9, "least_direct_gap_with_spin_orbit_eV": 4.14, "dimensions_of_bonding": 3, "is_polar": false, "nearest_neighbours_Å": {"Ta–O": 1.98, "Nd–O": 2.3}, "neighbours": {"Nd1": "8 O (2 at 2.39, 2 at 2.42 and 4 at 2.72 Å) [distorted NdO₈ cube]", "Nd2": "7 O at 2.30 to 2.60 Å", "Ta": "6 O (4 at 1.98 and 2 at 2.02 Å) [TaO₆ octahedron, angles 85 to 95°]", "O1 and O3": "4 Nd at 2.30 to 2.42 Å", "O2": "2 Ta at 2.02 Å (144° apart) and 2 Nd at 2.60 Å", "O4": "1 Ta at 1.98 Å and 3 Nd (1 at 2.40, 1 at 2.48 and 1 at 2.72 Å)"}, "shortest_distances_of_other_pairs_Å": {"Nd–Nd": 3.56, "Nd–Ta": 3.64, "Ta–Ta": 3.85}, "lowest_mixture_of_other_formulas": [{"formula": "NdTaO4", "space_group": "P2/c", "share_of_atoms": 0.545, "formation_energy_eV_per_atom": -3.498, "structure_is_from": "the Materials Project"}, {"formula": "Nd2O3", "space_group": "Ia-3", "share_of_atoms": 0.455, "formation_energy_eV_per_atom": -3.616, "structure_is_from": "the Materials Project"}], "energy_above_that_mixture_meV_per_atom": -30}, "measured": ["Measured at 298 K, in space group C222_1: a = 7.610 Å, b = 10.825 Å and c = 7.681 Å (Hinatsu and Doi, Journal of the Ceramic Society of Japan 127, 273, 2019; COD 1551021). The relaxed volume is 1.2% larger. The relaxed crystal is more symmetric than the measured one: its cell's shape differs by strains of up to 0.1%, and its atoms are displaced by up to 0.17 Å.", "Measured on Nd3TaO7 (C2221): volume 14.38 Å³/atom (298 K, diffraction)."], "notes_on_the_results": {"notes": ["Through its 8 O, Nd1 shares edges with 10 Nd and 2 Ta. Through its 7 O, Nd2 shares edges with 7 Nd and 2 Ta, and corners with 1 Nd and 2 Ta. Through its 6 O, Ta shares edges with 6 Nd, and corners with 4 Nd and 2 Ta (Ta–O–Ta 144°).", "The crystal lies 7 meV per atom above another structure of this formula, in space group Pnma. That structure has a formation energy of −3.588 eV per atom and 14.6 Å³ per atom, and is listed with 44 atoms in its primitive cell. On its own mesh of k-points, that structure's gap is 4.1 eV in r²SCAN. The Materials Project or the COD lists a sample in that space group.", "No moments survive from a start with parallel spins.", "The band gap is indirect, from the zone-boundary point k = (0, 1, 0) to Γ. The least direct gap lies at the zone-boundary point k = (0, 1, 0). Here k is in the reciprocal axes of the conventional cell.", "In VASP's r²SCAN, the gap with spin–orbit coupling is 3.90 eV, against 4.05 eV without it. Its band edges weren't searched for again with spin–orbit coupling, so its gap with that may be too wide."]}, "run_times": {"relaxation_and_ground_state": ["The learned potential PET-OMat, first guess at the structure, which DFT may not use (22 atoms): 9 s on 4 vCPUs (AMD EPYC).", "Our DFT code, r²SCAN single point, 2 runs (22 atoms): 24 s (36 k-points, spin-polarised) and 41 s (128 k-points) on 4 vCPUs.", "Our DFT code, r²SCAN relaxation (22 atoms, 36 k-points, 6 steps): 10 s on 16 vCPUs (AMD EPYC).", "Our DFT code, r²SCAN single point with band energies (22 atoms, 36 k-points, bands at 53 k-points): 10 s on 16 vCPUs (AMD EPYC).", "Our DFT code, r²SCAN single point with band energies (22 atoms, 36 k-points, bands at 23 k-points): 32 s on 4 vCPUs (Intel Xeon)."]}}